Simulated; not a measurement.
{"formula": "K4Cu3CdF12", "space_group": "Im-3m", "property": "magnetic ground state among collinear orders", "method": {"name": "r²SCAN+U (U = 3 eV on Cu)", "program": "dft", "known_error": "It can choose the wrong order, or give one to a crystal that really has none, and on three antiferromagnets of divalent Cu in our tests, r²SCAN with a U made the strongest coupling 1.3 to 1.9 times the measured one. Its competing phases and elements may have used any of our builds. Put on one zero, their energies agreed within 0.13 meV per atom in nine of ten, but about one magnetic run in fifty ended in another state."}, "notes": ["The moments are spins alone, and a site's is that within a sphere whose radius is about 0.4 of its atom's shortest bond.", "A label such as F2 counts that element's sites, in the structure's order.", "In our tests on five chlorides and bromides, the gap in r²SCAN with a U was up to 1.5 eV too narrow. We have tested no fluoride, whose gap may be several eV too narrow."], "caution": "Some of these results are doubtful; see the notes after them.", "structure": {"cell": {"a": 8.225}, "sites": [["K", "8c", 0.25, 0.25, 0.25], ["Cu", "6b", 0, 0.5, 0.5], ["Cd", "2a", 0, 0, 0], ["F", "12d", 0.25, 0, 0.5], ["F", "12e", 0.2663, 0, 0]], "relaxed_in": "r²SCAN+U (U = 3 eV on Cu)", "starting_structure": "a calculated one from the Alexandria database"}, "values": {"magnetic_order": "antiferromagnetic", "kind_of_order_is_decided_in_this_method": false, "net_moment_μB_per_formula_unit": 0.0, "site_moments_μB": {"Cu": [0.82, -0.82], "F2": [0.04, -0.04]}, "list_of_orders": [{"order": "the ground state's order (spins opposed in 1/3 of the Cu–Cu pairs at 4.11 Å)", "energy_meV_per_magnetic_atom": -4.0}, {"order": "spins opposed in 2/3 of the Cu–Cu pairs at 4.11 Å", "energy_meV_per_magnetic_atom": -3.8}, {"order": "parallel spins", "energy_meV_per_magnetic_atom": 0}, {"order": "spins opposed in all of the Cu–Cu pairs at 4.11 Å", "energy_meV_per_magnetic_atom": 0.5}]}, "ground_state": {"method": "r²SCAN+U", "program": "dft", "energy_above_hull_meV_per_atom": 30}, "notes_on_the_results": {"notes": ["By their coarse meshes of k-points, the list's energies can be several meV off.", "The magnetic order is undecided, since the lowest states are too close to rank with confidence. One of them has a net moment of 1.0 μB per formula unit, and the values are for another. Spins are opposed in 1/3 of the Cu–Cu pairs at 4.11 Å and in 2/3 at 5.82 Å. The spins form alternating (100) layers, 4.1 Å apart. The pairs that F bridges at over 140° are Cu–F–Cu at 4.11 Å (180°), 1/3 opposed.", "This is the lowest state found from five collinear starts. The list's distances and energies, per Cu, are from rougher runs with fewer k-points, on the structure relaxed from parallel spins. With the full k-points, and relaxed only where that promised a gain, this state lies 4.0 meV per Cu below parallel spins. Relaxing this order promised next to no gain, so its structure is the one to which the parallel start relaxed. The list leaves out the state without moments, which lies at +755.", "The electrons with a U may settle in several states, and this is the lowest that a search found in this cell."]}}